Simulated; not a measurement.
{"formula": "CsF", "space_group": "Fm-3m", "property": "relaxed structure and ground state", "method": {"name": "HSEsol", "program": "dft", "in_general": "The crystal is relaxed with density functional theory in a plane-wave PAW code, using HSEsol, a hybrid of PBEsol with a quarter of exact exchange at short range, with spin. DFT starts from a learned potential's guess (PET-MAD or PET-OMat) where that lies near the starting structure, and from the starting structure too where the guess goes far. A few collinear magnetic orders are tried wherever a moment survives, and the relaxation keeps the starting symmetry unless such an order lowers it. All this is at 0 K, for perfectly ordered crystals, without zero-point energy, spin–orbit coupling, a Hubbard U or long-range dispersion forces. Here r²SCAN relaxes each crystal first and searches its magnetic orders. HSEsol then relaxes it again on a coarser k-mesh, and its energy is corrected to the usual mesh by the change that r²SCAN shows between the two. In HSE06, where we tested it, that leaves an error of about 2 meV per atom in an insulator, and up to 20 in a metal. Where both functionals give a crystal no moments and a gap of over 0.15 eV, and r²SCAN shows that the coarser mesh displaces its structure, that is corrected in the same way.", "caveats": ["HSEsol keeps HSE06's screening length, which HSE06's authors chose partly by its agreement with 13 solids' measured band gaps, and this crystal may have been among them."]}, "structure": {"cell": {"a": 5.944}, "sites": [["Cs", "4a", 0, 0, 0], ["F", "4b", 0.5, 0.5, 0.5]], "relaxed_in": "HSEsol", "starting_structure": "a measured one from the Crystallography Open Database", "before_relaxation": {"space_group": "Fm-3m", "cell": {"a": 6.008}, "sites": [["Cs", "4a", 0, 0, 0], ["F", "4b", 0.5, 0.5, 0.5]]}}, "values": {"volume_Å3_per_atom": 26.26, "density_g_per_cm3": 4.8, "formation_energy_eV_per_atom": -2.735, "band_gap_eV": 7.24, "least_direct_gap_eV": 7.39, "magnetic_order": "none"}, "measured": ["Measured at an unlisted temperature: a = 6.008 Å (Wyckoff, Crystal Structures, volume 1, 1963; COD 9008621). The relaxed volume is 3.2% smaller."], "notes_on_the_results": {"notes": ["Relaxed CsF: space group Fm-3m, 2 atoms in the primitive cell, 26.26 Å³ per atom, 4.80 g/cm³", "Neighbours: Cs has 6 F at 2.97 Å [CsF₆ octahedron]. F has 6 Cs at 2.97 Å.", "Formation energy: −2.735 eV per atom, from bcc Cs (space group Im-3m) and F₂ molecules.", "Magnetism: no moments.", "r²SCAN had relaxed the crystal to 27.16 Å³ per atom.", "Band gap (HSEsol): 7.24 eV, indirect, from X to Γ. The least direct gap is 7.39 eV, at X. On this structure r²SCAN's gap is 6.18 eV, and direct."]}, "run_times": {"this_calculation": ["r²SCAN single point, 4 runs (2 atoms): from 1 s (4×4×4 k-mesh) to 7 s (9×9×9 k-mesh) on 4 vCPUs, summing to 14 s.", "r²SCAN relaxation (2 atoms, 6×6×6 k-mesh, 2 steps): 10 s on 4 vCPUs (Intel Xeon).", "HSEsol relaxation (2 atoms, 4×4×4 k-mesh, 4 steps): 6 s on 16 vCPUs (Intel Xeon).", "r²SCAN single point with band energies, 2 runs (2 atoms, 6×6×6 k-mesh): 1 s (bands at 47 k-points) and 1 s (bands at 4 k-points) on 4 vCPUs.", "HSEsol single point with band energies (2 atoms, 5×5×5 k-mesh, bands at 1 k-point): 8 s on 16 vCPUs (Intel Xeon).", "Together these used 5.5 vCPU-minutes."]}}